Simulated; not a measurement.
{"formula": "Ag2GeTe2S", "space_group": "Cmc2_1", "property": "infrared spectrum", "method": {"name": "r²SCAN+rVV10, from the harmonic vibrations at Γ and the Born charges, with the response to a field in r²SCAN", "program": "dft", "known_error": "In our tests of r²SCAN on 200 measured infrared and Raman lines of 41 crystals, half of the frequencies were within 1.6% and nine in ten within 7%, soft ones worst, but no intensity was compared with a measurement."}, "notes": ["By symmetry, the optical modes are 8A2, seen in Raman spectra alone; and 9A1 + 7B1 + 9B2, seen in both Raman and infrared spectra.", "Only a few kinds of bond are examined in naming a mode's motion, so it may also stretch others.", "The lines are at their harmonic, transverse frequencies. Stability away from Γ wasn't calculated. Intensities are areas, averaged over directions and for a mole of the formula as it's written. A relative one has the largest as 100, and is null where symmetry forbids the line. Brackets give the direction of the field that is absorbed. Only the main shares of the kinetic energy are given.", "The values leave out spin–orbit coupling.", "The remaining notes are on the crystal's structure and ground state.", "r²SCAN+rVV10 puts Cu's and Ag's filled d levels too high, so such a compound's gap is typically 0.6 to 1.1 eV too narrow, and can close."], "caution": "Some of these results are doubtful; see the notes after them.", "structure": {"cell": {"a": 13.102, "b": 7.352, "c": 6.824}, "sites": [["Ag", "8b", 0.1386, 0.1679, 0], ["Ge", "4a", 0, 0.355, 0.4977], ["Te", "8b", 0.1633, 0.1932, 0.3988], ["S", "4a", 0, 0.3616, 0.8517]], "relaxed_in": "r²SCAN+rVV10", "starting_structure": "a calculated one from the Alexandria database"}, "values": {"infrared_active_lines": 25, "strongest_line_cm-1": null}, "ground_state": {"method": "r²SCAN+rVV10", "program": "dft", "energy_above_hull_meV_per_atom": 59, "magnetic_order": "none"}, "notes_on_the_results": {"notes": ["In r²SCAN+rVV10 the gap is only 0.24 eV, under the 0.3 eV that we ask of an infrared spectrum. So the spectrum's numbers are only as calculated, and none but the number of lines counts as a value.", "The Born charges, as means over directions and each element's atoms, are 1.09 for Ag, 3.09 for Ge, −1.36 for Te and −2.54 for S. A line's dipole needn't follow from the mean Born charges, since their principal values run from 0.78 to 1.32 for Ag, from −2.21 to −0.90 for Te and from −5.14 to −1.20 for S."]}, "run_times": {"this_property": ["r²SCAN+rVV10 finite-difference Γ-point phonons with their ground state (12 atoms, 120 k-points): 3.7 min on 16 vCPUs (AMD EPYC).", "r²SCAN DFPT permittivity and Born charges with their ground state (12 atoms, 120 k-points, further k-points of its own for the field's response): 9.4 min on 4 vCPUs (Intel Xeon 6975P-C).", "Together these used 97 vCPU-minutes."]}}